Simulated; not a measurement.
{"formula": "C17H18O2", "space_group": "P2_1", "property": "effective masses", "method": {"name": "r²SCAN+rVV10 without spin–orbit coupling or phonons, as the bare bands' conductivity masses, averaged over each edge's carriers at 300 K", "program": "The DFT code and BoltzTraP2 26.3.1"}, "notes": ["A carrier's mass is the harmonic mean over directions.", "The distance to the next band is the least at one k-point, among the states within 0.1 eV of the edge.", "A density-of-states mass gives the effective density of states at 300 K, and can lie under the conductivity mass where a band isn't parabolic.", "Values are capped at 50 mₑ. A heavier mass is only rough, and the interpolation's noise can make it far too light.", "Coordinates of k are in the reciprocal axes of the conventional cell.", "The remaining notes are on the crystal's structure and ground state.", "In a crystal of molecules, the gap in r²SCAN+rVV10 was typically 35 to 45% narrower than by G₀W₀ in our tests."], "caution": "Some of these results are doubtful; see the notes after them.", "values": {"electron_mass_mₑ": 8.6, "electron_masses_by_direction_mₑ": {"along a": 3.8, "normal to the ab plane": 23, "along b": 26}, "electron_density_of_states_mass_mₑ": 7.3, "effective_density_of_conduction_states_at_300_K_per_cm3": 4.9e+20, "conduction_bottom_at": "zone-boundary point k = (0.5, 0, −0.5)", "distance_to_the_next_conduction_band_eV": 0.0, "hole_mass_mₑ": "over 50", "hole_masses_by_direction_mₑ": {"along b": 40, "at 4° from a": 49, "at 4° from the normal to the ab plane": "over 50"}, "hole_density_of_states_mass_mₑ": 20, "effective_density_of_valence_states_at_300_K_per_cm3": 2.2e+21, "valence_top_at": "near k = (0.19, 0, −0.48)", "distance_to_the_next_valence_band_eV": 0.0}, "structure": {"cell": {"a": 6.34, "b": 10.14, "c": 10.609, "beta": 103.83}, "sites": [["C", "2a", -0.0049, 0, 0.1301], ["C", "2a", 0.0034, 0.0309, 0.2657], ["C", "2a", 0.1656, 0.1018, 0.3392], ["C", "2a", 0.1775, 0.0531, 0.0758], ["C", "2a", 0.2274, 0.671, 0.3012], ["C", "2a", 0.2589, 0.9475, 0.6281], ["C", "2a", 0.2897, 0.6897, 0.4348], ["C", "2a", 0.281, 0.178, 0.1436], ["C", "2a", 0.3544, 0.7205, 0.2219], ["C", "2a", 0.3559, 0.8235, 0.6925], ["C", "2a", 0.3505, 0.1547, 0.2904], ["C", "2a", 0.3946, 0.3085, 0.5893], ["C", "2a", 0.4248, 0.8474, 0.8398], ["C", "2a", 0.4521, 0.2798, 0.3631], ["C", "2a", 0.4552, 0.2886, 0.723], ["C", "2a", 0.4786, 0.7596, 0.4914], ["C", "2a", 0.4711, 0.2238, 0.0905], ["H", "2a", 0.127, 0.4928, 0.6946], ["H", "2a", 0.0797, 0.6167, 0.2603], ["H", "2a", 0.1163, 0.0681, 0.9714], ["H", "2a", 0.1585, 0.2569, 0.1266], ["H", "2a", 0.1639, 0.1209, 0.4396], ["H", "2a", 0.188, 0.6485, 0.4937], ["H", "2a", 0.2293, 0.7478, 0.6744], ["H", "2a", 0.2462, 0.3617, 0.5456], ["H", "2a", 0.2811, 0.8753, 0.8738], ["H", "2a", 0.3057, 0.7051, 0.1177], ["H", "2a", 0.3015, 0.9752, 0.0883], ["H", "2a", 0.3282, 0.3578, 0.3437], ["H", "2a", 0.378, 1.0235, 0.6145], ["H", "2a", 0.3542, 0.3267, 0.7843], ["H", "2a", 0.4088, 0.6441, 0.8983], ["H", "2a", 0.4133, 0.2441, -0.0131], ["H", "2a", 0.4597, 0.4294, 0.1385], ["H", "2a", 0.478, 0.078, 0.3089], ["O", "2a", 0.0654, 0.969, 0.5946], ["O", "2a", 0.152, 0.4334, 0.936]], "relaxed_in": "r²SCAN+rVV10", "starting_structure": "a measured one from the Crystallography Open Database"}, "ground_state": {"method": "r²SCAN+rVV10", "program": "dft", "energy_above_hull_meV_per_atom": 165, "magnetic_order": "none"}, "notes_on_the_results": {"notes": ["Holes, whose edge lies at a point near k = (0.19, 0, −0.48): 40.0 mₑ along b, 48.6 at 4° from a and 150 at 4° from the normal to the ab plane, with a harmonic mean of 58. Their density-of-states mass, with all bands and valleys, is 19.8 mₑ. At the edge's own wavevector, the next band lies 0.05 eV lower. Among the states within 0.1 eV of the edge, that vertical distance falls to zero.", "HSE06 puts the valence top at zone-boundary point k = (0.5, 0, 0), so the holes' masses may differ from these.", "The remaining notes are on the crystal's structure and ground state.", "Its volume ends 6% smaller and its cell's b ends 8% shorter than in the measured structure from which it began. The calculation leaves out thermal and zero-point expansion."], "on_the_method": {"known_error": "We have no test on crystals of molecules or on bands as narrow as its electrons' and holes', whose masses depend strongly on the functional, and whose real carriers often hop as small polarons."}}, "run_times": {"this_property": ["r²SCAN+rVV10 single point with band energies, 5 runs (74 atoms, 20 k-points): from 14 s (bands at 30 k-points) to 2.5 min (bands at 320 k-points) on 16 vCPUs, summing to 6.0 min.", "BoltzTraP2, band interpolation and Boltzmann transport (74 atoms, 7 bands, 107 irreducible k-points): 2 s on 4 vCPUs (AMD EPYC).", "Together these used 96 vCPU-minutes."]}}